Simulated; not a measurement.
{"property": "core-level binding energies and their shifts (XPS)", "surface": "bare Co(0001)", "species": "H2S (hydrogen sulfide), after a reaction on the surface. It is split into S (bonded to the surface's Co) and 2 × H (bonded to the surface's Co). Within the adsorbate 2 S–H bonds opened.", "structure_from": "r²SCAN+rVV10 in our DFT code relaxed it, after a search with a learned potential. That search was for the whole adsorbate and met this product on the way, so other products may lie lower, and the barrier to it wasn't calculated. In that functional it lies at -3.22 eV from the clean slab and the free adsorbate.", "series": ["Core levels of the products of the adsorption of the hydrides of Si, P, S and Cl on bare Co(0001), changing the element", "Core levels of the products of the adsorption of the hydrides of group 16 on bare Co(0001), changing the element", "Core levels of the products of the adsorption of H2S and the thiols, RSH, on bare Co(0001), changing the group R", "Core levels of the products of the adsorption of H2S on the close-packed faces of bare metals, changing the metal", "Core levels of the products of the adsorption of H2S on the metals, nitrides and oxides that meet in selective deposition, changing the surface"], "slab": "The slab was cut from the bulk crystal, with 4 atomic layers. The lowest 2 are held at the bulk's places. Here its cell has 64 Co, S and 2 H in all, on 0.84 nm², which makes 1.19 of the added species per nm².", "definition": "A binding energy is the energy that takes one electron out of that atom's core shell, with the other electrons relaxed and the nuclei held, as in the main line of an X-ray photoelectron spectrum (XPS). It counts from the Fermi level. For a shift from a gas, the clean face's work function is added. A shift is this line less the other, so that a positive one is a higher binding energy. Its initial-state part is the change in the depth of the shell's Kohn–Sham level without a hole, and its final-state part is the rest, which is negative where the hole is better screened. Satellites, multiplets and vibrations are left out.", "method": "Plane-wave PAW DFT in VASP 6.6.1, in r²SCAN, RPBE and PBEsol, all on that one structure, with a cutoff of 450 eV, real-space projectors, Gaussian smearing of 0.15 eV, a shifted 3×3 mesh, and the Coulomb kernel cut off across the vacuum. The PAW files are Co, S_GW and H. Each energy is the difference of two self-consistent total energies, with and without the hole (ΔSCF). The hole is spherical and has no spin, and the rest of the core is frozen. The runs are spin-polarised, with a free moment. The electron goes to the Fermi level. Our own classical correction, for a charge and its mirror image with the calculated dipole, takes out the repulsion of the hole's periodic images. Charges are Bader's, from critic2, and count the hole's own. They're only a rough guide to a shift, since a hole makes its atom's basin swell, and the border between two atoms of one element moves easily. So a species' gain of Bader electrons overstates what the hole draws from the slab, most of all where its atom is bonded to the surface. A bond here is a distance within about 0.4 Å of the sum of two covalent radii.", "scale": "The calculation gives only differences, so each functional is made to match one measured line of each element, which no shift depends on: S 2p3/2 at 170.2 eV in H2S gas (as given by Jolly, 1980); Co 2p3/2 at 778.06 eV from the Fermi level in CoTe₂ (as given by Shelke et al., 2025).", "known_errors": "Our lab check was on faces of metals, clean and with atoms or small molecules. r²SCAN missed 19 measured shifts of the substrate's own top atoms by 0.07 eV on average, or 20% of their mean size (RPBE by 0.06 eV and PBEsol by 0.06 eV), and by 0.1 at most, and had the right sign in 15 of the 15 of 0.2 eV or more. It missed 34 binding energies by 0.20 eV on average, or 0.05% (RPBE by 0.26 eV and PBEsol by 0.27 eV), and by 0.7 at most. In a change of those from one species or surface to another it missed by 0.29 eV, or 23% of the changes' mean size. That met our own marks. The scale of Co is set in a metallic crystal, and carries over to other materials less well. On such scales r²SCAN's binding energies of gases were off from measurements by -0.1 to +0.1 eV for Sn, -1.2 to -0.3 eV for Ti, -1.1 to -0.3 eV for Cr, +0.3 to +0.4 eV for Fe and +0.2 to +0.9 eV for Co (at most 0.3%), and no other element was tested. A distance between such a line and another element's has that error too, and shifts between like compounds should be surer. On the molecules by which we chose the PAW files, r²SCAN's shifts differed on average from those of all-electron PySCF, whose whole core relaxes, by 0.29 eV for S (6%; 6 molecules; 0.05 eV in the final-state part alone) and 0.04 eV for Co (5%; 2 molecules; 0.17 eV in the final-state part alone). In tests on Al, Cu or Ru, a line moved by 0.02 eV on average and 0.07 at most with the holes twice as far apart, at the same coverage (6 holes, in PBEsol); by 0.01 eV on average and 0.02 at most with a finer k-mesh (6 holes, in PBEsol); by 0.04 eV on average and 0.14 at most with a cutoff of 600 eV and exact projectors (6 holes, in r²SCAN). At the top of a tall species the holes' distance moved one by 0.11 eV. No thicker slab of a metal was tested. No shift of a surface species from a free molecule was checked against measurements, and such a one also has the error of the face's vacuum level. The lines are for this coverage, and include the field of the species in the other cells. In three PBEsol tests outside metals, a quarter of the coverage moved a line by 0.14 to 0.37 eV, or 14 to 27% of the species' change to the vacuum level. A line also depends on its structure: bonds 0.02 Å shorter moved one molecule's Hf 4f by 0.22 eV.", "substrate": {"about": "Its own lines are of a hole in a supercell of 36 atoms of the bulk crystal, at the slab's calculated lattice. The scales' crystals have lattices of their own, so even a pure metal's line can differ a little from the one that sets its scale.", "binding_energy_eV": {"Co 2p3/2": {"r²SCAN": 778.42, "RPBE": 778.29, "PBEsol": 778.35}}, "clean_face's_work_function_eV": {"r²SCAN": 5.01, "RPBE": 4.78, "PBEsol": 5.1}, "work_function_with_the_species_in_r²SCAN_eV": 5.13}, "lines": [{"line": "S 2p3/2", "atom": "S1", "which_is": "S, bonded to 3 Co of the surface", "atoms_like_it_with_itself": 1, "bond_lengths_ang": {"surface Co": [2.14, 2.21, 2.21]}, "height_over_the_clean_face's_outermost_heavy_atom_ang": 1.8, "binding_energy_eV": {"r²SCAN": 160.8, "RPBE": 160.99, "PBEsol": 161.12}, "shifts": [{"from": "free H2S's S bonded to 2 H", "eV": {"r²SCAN": -4.38, "RPBE": -4.43, "PBEsol": -3.98}, "initial-state_part_in_r²SCAN_eV": 0.38, "final-state_part_in_r²SCAN_eV": -4.76}], "in_r²SCAN": {"bader_charge_without_and_with_the_hole_e": [-0.59, -0.52], "species'_gain_of_bader_electrons_with_the_hole": 0.93, "moment_without_and_with_the_hole_muB": [0.11, 0.09], "correction_for_the_hole's_images_already_included_eV": 0.0}}, {"line": "Co 2p3/2", "atom": "Co2", "which_is": "surface Co bonded to H and 9 Co, and to S of the species", "atoms_like_it_with_itself": 2, "bond_lengths_ang": {"H": [1.74], "Co": "2.45 to 2.53", "species S": [2.21]}, "height_over_the_clean_face's_outermost_heavy_atom_ang": 0.2, "doubt": "The atom has a moment, so its measured line is split by the hole's spin, and this is only about the mean of those parts.", "binding_energy_eV": {"r²SCAN": 778.36, "RPBE": 778.2, "PBEsol": 778.24}, "shifts": [{"from": "the substrate's own line", "eV": {"r²SCAN": -0.06, "RPBE": -0.09, "PBEsol": -0.11}, "initial-state_part_in_r²SCAN_eV": -0.05, "final-state_part_in_r²SCAN_eV": -0.01}], "in_r²SCAN": {"bader_charge_without_and_with_the_hole_e": [0.19, 0.05], "moment_without_and_with_the_hole_muB": [1.7, 0.35], "correction_for_the_hole's_images_already_included_eV": 0.0}}, {"line": "Co 2p3/2", "atom": "Co3", "which_is": "surface Co bonded to H and 9 Co", "atoms_like_it_with_itself": 4, "bond_lengths_ang": {"H": [1.74], "Co": "2.40 to 2.48"}, "height_over_the_clean_face's_outermost_heavy_atom_ang": 0.0, "doubt": "The atom has a moment, so its measured line is split by the hole's spin, and this is only about the mean of those parts.", "binding_energy_eV": {"r²SCAN": 778.4, "RPBE": 778.17, "PBEsol": 778.2}, "shifts": [{"from": "the substrate's own line", "eV": {"r²SCAN": -0.02, "RPBE": -0.13, "PBEsol": -0.15}, "initial-state_part_in_r²SCAN_eV": -0.03, "final-state_part_in_r²SCAN_eV": 0.01}], "in_r²SCAN": {"bader_charge_without_and_with_the_hole_e": [0.07, -0.05], "moment_without_and_with_the_hole_muB": [1.83, 0.48], "correction_for_the_hole's_images_already_included_eV": 0.0}}, {"line": "Co 2p3/2", "atom": "Co4", "which_is": "surface Co bonded to 9 Co, and to S of the species", "atoms_like_it_with_itself": 1, "bond_lengths_ang": {"Co": "2.42 to 2.53", "species S": [2.14]}, "height_over_the_clean_face's_outermost_heavy_atom_ang": 0.1, "doubt": "The atom has a moment, so its measured line is split by the hole's spin, and this is only about the mean of those parts.", "binding_energy_eV": {"r²SCAN": 778.39, "RPBE": 778.25, "PBEsol": 778.3}, "shifts": [{"from": "the substrate's own line", "eV": {"r²SCAN": -0.02, "RPBE": -0.04, "PBEsol": -0.05}, "initial-state_part_in_r²SCAN_eV": -0.01, "final-state_part_in_r²SCAN_eV": -0.01}], "in_r²SCAN": {"bader_charge_without_and_with_the_hole_e": [0.09, -0.04], "moment_without_and_with_the_hole_muB": [1.71, 0.4], "correction_for_the_hole's_images_already_included_eV": 0.0}}], "agreement_of_the_functionals": {"shifts_whose_sign_they_agree_on": 1, "shifts_whose_sign_they_disagree_on": 0, "other_shifts_within_0.1_eV_of_zero_in_one_or_more": 3, "their_mean_span": "0.17 eV, or 15% of the shifts' mean size"}, "clean_face's_top_atoms'_binding_energies_in_r²SCAN_eV": ["Co bonded to 9 Co, 0.0 Å deep: 778.28", "Co bonded to 12 Co, 1.9 Å deep: 778.47"], "structure": {"about": "In Å, with z along the outward normal. The atoms with lines are numbered, and the rest of the species and the slab's nearest atoms follow.", "cell_ang": [[9.853, 0.0, 0.0], [-4.927, 8.533, 0.0], [0.0, 0.0, 18.0]], "atoms": ["S1 0.00 0.00 0.00", "Co2 1.40 0.63 -1.59", "Co3 2.61 2.77 -1.75", "Co4 -1.12 0.65 -1.71", "H 2.69 1.38 -0.70", "Co 0.16 -1.53 -1.59", "Co 3.83 3.48 -3.70", "Co 2.60 1.33 -3.69", "Co 1.38 3.47 -3.70", "Co -1.07 -0.80 -3.65", "Co 0.15 1.33 -3.65", "Co -2.31 1.34 -3.72", "Co -2.32 2.76 -1.80", "Co -3.55 0.63 -1.80", "Co 3.84 4.88 -1.75", "Co 3.85 0.62 -1.75", "Co 1.39 4.89 -1.80", "Co 5.08 2.75 -1.78", "Co 0.14 2.79 -1.77", "Co -2.34 -1.51 -1.77", "Co 1.36 -0.79 -3.64", "Co 2.64 -1.52 -1.78", "H 0.15 -3.02 -0.70", "Co -4.79 1.34 -3.71", "Co 2.61 5.60 -3.70", "Co -1.08 3.47 -3.71", "Co -3.55 -0.80 -3.71", "Co 3.84 -0.79 -3.70"]}, "run_times": ["the ground state of a slab in VASP, in PBEsol and then RPBE and then r²SCAN (67 atoms): 2,494 s on 16 vCPUs (AMD EPYC).", "a core hole of a slab in VASP, in PBEsol and then RPBE and then r²SCAN, 4 runs (67 atoms): 2,814 to 4,141 s each on 16 vCPUs (AMD EPYC, Intel Xeon)."]}